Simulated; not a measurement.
{"formula": "SrS3", "space_group": "P-42_1m", "property": "point defect", "of": {"defect": "N on S's site", "site": ["S", "4e", 0.1846, 0.6846, 0.4734]}, "method": {"name": "HSE06 supercell at one k-point, with the atoms held where r²SCAN left them after a search in PBEsol, and corrected for its size", "program": "VASP 6.6.1, with our DFT code for the band gap and the permittivities, and pydefect 0.10.1 for the correction", "known_error": "Only two deep acceptors' levels were checked, which were 0.06 and 0.13 eV deeper than measured."}, "notes": ["Charges from +1 to −1 were calculated, in a supercell of 48 atoms whose images lie 9.5 Å apart. There, at one mean-value k-point, away from Γ, VASP relaxed twelve defect structures with PBEsol, and then, with r²SCAN, the best at each charge that the defect held. A relaxation stops, often at its first step in the second functional, once it is predicted to gain under 4 meV more in the first or 8 meV in the second, and that gain is counted. One that runs out of steps may have up to 50 meV left. The size correction (after Kumagai and Oba) uses a static permittivity of 11.3 to 14.2 by axis. Of two sites it is on the one that is lowest at a charge of −1, by 0.11 eV in PBEsol. Its other charges were started only there, and on another site its levels may differ.", "Only the nearest neighbours are listed, so longer bonds may be left out.", "The remaining notes are on the crystal's structure and ground state.", "The gap in r²SCAN is typically 20 to 30% too narrow, by our tests."], "caution": "Some of these results are doubtful; see the notes after them.", "values": {"host_band_gap_eV": 2.59, "stable_charges": [1, 0, -1], "transition_levels": [{"charges": "+1/0", "above_valence_band_eV": 0.63, "below_conduction_band_eV": 1.95}, {"charges": "0/-1", "above_valence_band_eV": 1.68, "below_conduction_band_eV": 0.91}]}, "structure": {"cell": {"a": 6.752, "c": 3.961}, "sites": [["Sr", "2a", 0, 0, 0], ["S", "2c", 0, 0.5, 0.1936], ["S", "4e", 0.1846, 0.6846, 0.4734]], "relaxed_in": "r²SCAN", "starting_structure": "a calculated one from the Materials Cloud three-dimensional crystals database, as copied in the data set Massive Atomic Diversity"}, "ground_state": {"method": "r²SCAN", "program": "our DFT code", "energy_above_hull_meV_per_atom": 40, "magnetic_order": "none"}, "notes_on_the_results": {"notes": ["VASP then ran HSE06 on three of the defect's structures and on the perfect cell, with the atoms held. Those are the states that were stable in r²SCAN or might become so, and the hybrid hasn't tested any other charge. The valence-band top is the perfect cell's highest level, moved by r²SCAN's step from its k-point to the true top, and the gap of 2.6 eV is HSE06's by our DFT code.", "As the Fermi level rises through the gap, the defect's charge goes from +1 to 0, then −1. (+1/0) lies 0.63 eV above the valence-band top and 1.95 eV below the conduction-band bottom. (0/−1) lies 1.68 eV above the valence-band top and 0.91 eV below the conduction-band bottom.", "Counting from the valence-band top, the study from r²SCAN's energies, in the same gap, has (+1/0) at 0.70 eV; (0/−1) at 1.63 eV.", "At a charge of −1, it has 1 S at 1.52 Å, where S had 1 S at 2.08 Å, and lies 0.6 Å off the site, and one S atom has moved 0.8 Å towards the defect's site. At a charge of 0, with one unpaired electron and 90% of the atoms' spin on one N and one S, it has 1 S at 1.55 Å, where S had 1 S at 2.08 Å, and lies 0.7 Å off the site. At a charge of +1, it has 1 S at 1.52 Å, where S had 1 S at 2.08 Å, and lies 1.0 Å off the site.", "At a charge of +1, HSE06 leaves a force of 1.1 eV/Å, net of any in the perfect cell, on an atom, so that state might gain up to some tenths of an eV by relaxing.", "HSE06 often makes so wide a gap too narrow, by a few tenths of an eV or, in the widest, by over 2 eV, so levels may lie further from one edge or both than is given, and one just inside the true gap may be missed.", "The remaining notes are on the crystal's structure and ground state.", "Another structure of this formula, one from the Materials Project in space group Aea2, lies 7 meV per atom below the crystal."]}, "run_times": {"this_property": ["Our DFT code, r²SCAN single point (8 atoms, 48 k-points): 5 s on 4 vCPUs (AMD EPYC).", "Our DFT code, HSE06 single point with band energies (8 atoms, 54 k-points, bands at 3 k-points): 29 s on 16 vCPUs (AMD EPYC).", "Our DFT code, r²SCAN single point with band energies (8 atoms, 108 k-points, bands at 4 k-points): 8 s on 4 vCPUs (AMD EPYC).", "Our DFT code, r²SCAN DFPT Γ-point phonons, permittivity and Born charges with their ground state (8 atoms, 80 k-points, further k-points of its own for the field's response): 18 s on 16 vCPUs (AMD EPYC).", "pydefect, finite-size charge corrections, 12 runs: 2 to 4 s each on 4 vCPUs, summing to 26 s.", "Its runs, timed or not, include those on the perfect crystal, and the semilocal search for the defect's structures."]}}